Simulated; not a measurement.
{"formula": "Ag2HgGeTeS3", "space_group": "Cm", "property": "orbital make-up of the electronic states", "method": {"name": "r²SCAN+rVV10, with Löwdin's projections of the states", "program": "our DFT code", "known_error": "In our tests on 61 crystals, our DFT code and VASP agreed within 0.05 eV on a centre and 1 point on a share nine times in ten, but another choice of orbitals often changes a share by 10 to 60% of itself, and typically moves a centre by 0.1 eV, or by 0.3 for an early metal's d and 0.7 for a metal's p."}, "notes": ["Our DFT code projects the states on free atoms' orbitals, made orthogonal by Löwdin's method, and our own script averages over energy, so counts and shares are approximate.", "A shell's centre is the mean energy of the middle 80% of its filled states, over all its element's atoms, and its marks are the means around their 10% and 90% points. Its count includes its share of the bonds, so a formally empty shell has one too.", "Energies are from the valence-band top, and states are counted down to −12 eV, or −17 for Hg 5d, Ge 4s, Ge 4p, Te 5s, Te 5p and S 3p. A shell may have gaps between its marks, so its centre is a mean and needn't be a level. Weight in a distant band can pull a mark far out, and the centre too.", "The shares of the highest filled and the lowest empty state are means over any states that are degenerate with them. Those within 0.3 eV can differ, since a flatter band nearby can outweigh that state.", "These states are calculated without spin–orbit coupling, which would split Hg 5d and Te 5p, and could mix or swap the make-up of the band edges.", "The remaining notes are on the crystal's structure and ground state.", "The ground state's two gaps alone don't show whether spin–orbit coupling has inverted the bands.", "r²SCAN+rVV10 puts Cu's and Ag's filled d levels too high, so such a compound's gap is typically 0.6 to 1.1 eV too narrow, and can close."], "caution": "Some of these results are doubtful; see the notes after them.", "structure": {"cell": {"a": 8.299, "b": 7.958, "c": 7.138, "beta": 124.11}, "sites": [["Ag", "4b", 0, 0.1998, 0], ["Hg", "2a", 0.4426, 0, 0.4773], ["Ge", "2a", 0.9406, 0, 0.4613], ["Te", "2a", 0.314, 0, 0.7558], ["S", "2a", 0.8217, 0, 0.6727], ["S", "4b", 0.3537, 0.2756, 0.2333]], "relaxed_in": "r²SCAN+rVV10", "starting_structure": "a calculated one from the Open Quantum Materials Database"}, "values": {"filled_shells": {"Ag 4d": {"electrons_per_atom": 9.8, "centre_eV": -3.72, "lower_mark_eV": -4.9, "upper_mark_eV": -1.9}, "Hg 5d": {"electrons_per_atom": 10.0, "centre_eV": -7.14, "lower_mark_eV": -7.5, "upper_mark_eV": -6.0}, "Ge 4s": {"electrons_per_atom": 1.3, "centre_eV": -10.58, "lower_mark_eV": -14.7, "upper_mark_eV": -6.0}, "Ge 4p": {"electrons_per_atom": 2.2, "centre_eV": null, "lower_mark_eV": null, "upper_mark_eV": -2.5}, "Te 5s": {"electrons_per_atom": 1.8, "centre_eV": -11.33, "lower_mark_eV": -11.8, "upper_mark_eV": -6.0}, "Te 5p": {"electrons_per_atom": 4.5, "centre_eV": -2.67, "lower_mark_eV": -5.8, "upper_mark_eV": -0.5}, "S 3p": {"electrons_per_atom": 4.8, "centre_eV": -3.52, "lower_mark_eV": -6.6, "upper_mark_eV": -1.1}}, "shares_within_0.3_eV_of_the_valence_band_top_percent": {"Te 5p": 43, "S 3p": 34, "Ag 4d": 18, "Ge 4p": 1, "Hg 5d": 1, "the rest": 3}, "shares_within_0.3_eV_of_the_conduction_band_bottom_percent": {"Te 5p": 15, "S 3p": 15, "Ge 4s": 9, "Ag 4d": 5, "Te 5s": 3, "Ge 4p": 1, "Hg 5d": 1, "the rest": 51}, "shares_of_the_highest_filled_state_percent": {"Te 5p": 46, "S 3p": 33, "Ag 4d": 18, "Hg 5d": 1, "the rest": 2}, "shares_of_the_lowest_empty_state_percent": {"Te 5p": 13, "Ge 4s": 11, "S 3p": 8, "Ag 4d": 5, "Te 5s": 4, "Ge 4p": 1, "the rest": 58}}, "ground_state": {"method": "r²SCAN+rVV10", "program": "our DFT code", "energy_above_hull_meV_per_atom": 37, "magnetic_order": "none"}, "notes_on_the_results": {"notes": ["Part of Ge 4p lies far down, among the s bands, which pull its lower mark down to −13.6 eV, and can pull its centre too, which comes out at −6.61 eV, so neither is given as a value.", "The rest of the states lies in shells that aren't named, such as most elements' outer s, or in no orbital, as between the atoms. At the conduction-band bottom it is so large that the named shells are a poor description. Most metals' empty p shells aren't projected on, so their neighbours' counts and shares take in part of that weight."]}, "run_times": {"this_property": ["Our DFT code, r²SCAN+rVV10 single point with density of states (8 atoms, 6×6×6 k-mesh, 11×11×11 k-mesh for the density of states): 70 s on 16 vCPUs (AMD EPYC)."]}}